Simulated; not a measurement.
{"formula": "SrFe(PO4)F2", "space_group": "P2_1/c", "property": "a calculation that gave no result", "of": {"calculation": "magnetocrystalline anisotropy", "settings": {"functional": "r2SCAN", "self-consistent": false}}, "method": {"name": "magnetocrystalline anisotropy, for the crystal as relaxed in r²SCAN+U (U = 2.5 eV on Fe)", "program": "dft"}, "notes": ["The remaining notes are on the crystal's structure and ground state.", "In our tests on oxides, the gap in r²SCAN with a U missed measured ones by 0.5 eV on average, and was about as often too wide as too narrow.", "r²SCAN+U can choose the wrong magnetic order, or give one to a crystal that really has none."], "structure": {"cell": {"a": 5.212, "b": 12.235, "c": 7.761, "beta": 117.8}, "sites": [["Sr", "4e", 0.1458, 0.2056, 0.6877], ["Fe", "2a", 0, 0, 0], ["Fe", "2d", 0.5, 0, 0.5], ["P", "4e", 0.3691, 0.6153, 0.3044], ["O", "4e", 0.2213, 0.6026, 0.4345], ["O", "4e", 0.2638, 0.7195, 0.1869], ["O", "4e", 0.2964, 0.1224, 0.0566], ["O", "4e", 0.3146, 0.5144, 0.1715], ["F", "4e", 0.1621, 0.5585, 0.7714], ["F", "4e", 0.3304, 0.1454, 0.4473]], "relaxed_in": "r²SCAN+U (U = 2.5 eV on Fe)", "starting_structure": "a measured one from the Crystallography Open Database"}, "ground_state": {"method": "r²SCAN+U", "program": "dft", "energy_above_hull_meV_per_atom": 0, "magnetic_order": "antiferromagnetic"}, "notes_on_the_results": {"notes": ["The anisotropy is not settled, since the spins' response to spin–orbit coupling comes out unstable. An unstable response may be the method's fault, or the calculated collinear order may be no minimum."]}, "run_times": {"this_calculation": ["r²SCAN single point with force-theorem magnetic anisotropy, stopped by an error, 3 runs (72 atoms, 12 k-points, spin-polarised): 9.3 to 11 min each on 16 vCPUs (AMD EPYC), summing to 29 min."]}}